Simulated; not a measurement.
{"formula": "AgBiSCl2", "space_group": "Cmcm", "property": "point defect", "of": {"defect": "N on S's site"}, "method": {"name": "r²SCAN supercell at one k-point, searched from several starting structures in PBEsol, corrected for its size, and set against HSE06's band edges", "program": "VASP 6.6.1, with our DFT code for the band edges and the permittivity, and pydefect 0.10.1 for the correction", "known_error": "Twenty-four acceptors' levels were 0.26 eV from measured ones on average, and mostly too deep; formation energies were 0.5 eV off for Schottky and Frenkel pairs, nearly all in halides, and a like calculation of neutral oxygen vacancies was 0.8 eV off."}, "notes": ["Cl₂ and N₂ are taken as no richer than at 1000 K and 1 bar, and all else is at 0 K.", "The remaining notes are on the crystal's structure and ground state.", "r²SCAN puts Cu's and Ag's filled d levels too high, so such a compound's gap is typically 1 to 2 eV too narrow, and can close.", "With spin–orbit coupling a gap in r²SCAN is usually too narrow, so it needn't be nearer the real one than the gap without."], "caution": "Some of these results are doubtful; see the notes after them.", "structure": {"cell": {"a": 4.022, "b": 13.846, "c": 8.741}, "sites": [["Ag", "4a", 0, 0, 0], ["Bi", "4c", 0, 0.2911, 0.25], ["S", "4c", 0, 0.9186, 0.25], ["Cl", "8f", 0, 0.3427, 0.5614]], "relaxed_in": "r²SCAN", "starting_structure": "a measured one from the Crystallography Open Database"}, "values": {"host_band_gap_eV": 1.96, "stable_charges": [0, -1], "transition_levels": [{"charges": "0/-1", "above_valence_band_eV": 0.64, "below_conduction_band_eV": 1.32}], "formation_energy_with_fermi_level_at_valence_band_top_eV": {"+1": 3.39, "0": 3.27, "-1": 3.91}, "formation_energy_with_fermi_level_in_mid_gap_eV": 2.93, "growth_for_these_energies": {"favours_the_defect": "most", "chemical_potentials_from_elements_at_0_K_eV": {"N": -1.03, "S": -0.66}, "in_equilibrium_with": ["elemental Ag", "N₂ gas at 1000 K and 1 bar", "solid BiCl₃ from our own calculations", "solid BiSCl from the Materials Project"]}, "unpaired_electrons": {"0": 1, "-1": 0}}, "ground_state": {"method": "r²SCAN", "program": "our DFT code", "energy_above_hull_meV_per_atom": 0, "magnetic_order": "none"}, "notes_on_the_results": {"notes": ["Charges from +3 to −1 were calculated, in a supercell of 50 atoms whose images lie 11.3 Å apart. There, at one mean-value k-point, away from Γ, VASP relaxed 15 defect structures with PBEsol, and then, with r²SCAN, the best at each charge that the defect held. A relaxation stops, often at its first step in the second functional, once it is predicted to gain under 4 meV more in the first or 8 meV in the second, and that gain is counted. One that runs out of steps may have up to 50 meV left. The size correction (after Kumagai and Oba) uses a static permittivity taken as 14 to 166 by axis. In our DFT code's perturbation theory with r²SCAN a polar vibration is too near zero in frequency to fix the permittivity, and that vibration is taken as real and very soft.", "Aligned by the mean electrostatic potential, HSE06's valence-band top lies 0.55 eV below r²SCAN's, and its conduction-band bottom 0.13 eV above r²SCAN's, whose gap is 1.28 eV with the supercell's settings. These values leave out spin–orbit coupling, which narrows the ground state's gap by 0.39 eV. Unless it is said below, a deep level stays put while those edges move, so its depth changes by that edge's shift.", "No positive state was found to be stable in the gap (though the crossing (+1/0) lies only 0.12 eV inside the valence band).", "At a charge of −1, it has 2 Bi at 2.19 Å and 2 Ag at 2.26 Å, where S had 2 Ag at 2.46 Å and 2 Bi at 2.68 Å. At a charge of 0, with one unpaired electron and 60% of the atoms' spin on one N and two Ag, it has 2 Bi at 2.25 Å and 2 Ag at 2.26 Å, where S had 2 Ag at 2.46 Å and 2 Bi at 2.68 Å.", "The following capture's numbers are only for information, and aren't settled, since its level may in truth be shallow. At a charge of 0 the defect can capture an electron from the conduction-band bottom, which frees 1.32 eV. The atoms then move, by 4.6 amu^½ Å in mass-weighted distance, and give 0.51 eV to phonons, so the emission peaks at 0.81 eV. Of that relaxation, 0.25 eV is the correction for the cell's size, mostly for the ions' polarisation beyond it. The motion and its forces are only those within the cell. By the forces that set off that motion, the phonons' mean energy is 28 meV, and so the Huang–Rhys factor is 18. That makes the band 0.28 eV wide at half its height in the cold, and 0.40 eV at 300 K. The two states' parabolas cross 0.32 eV up, which is the classical barrier to capture without light. Any error in HSE06's gap passes into these energies.", "At a charge of +1, where it isn't stable, the last carriers may be the band's own, which only so small a cell holds near the defect. The depth of the level (0/−1) is nearly all the valence-band top's move to HSE06's and the size correction, so it may in truth be shallow. Only the nearest neighbours are listed, so longer bonds may be left out."]}, "run_times": {"this_property": ["Our DFT code, r²SCAN single point, 2 runs (10 atoms): 8 s (40 k-points) and 18 s (162 k-points) on 4 vCPUs (AMD EPYC).", "Our DFT code, HSE06 single point with band energies (10 atoms, 81 k-points, bands at 2 k-points): 68 s on 16 vCPUs (AMD EPYC).", "Our DFT code, r²SCAN single point with band energies (10 atoms, 96 k-points, bands at 4 k-points): 12 s on 4 vCPUs (Intel Xeon).", "Our DFT code, r²SCAN DFPT Γ-point phonons, permittivity and Born charges with their ground state (10 atoms, 120 k-points, further k-points of its own for the field's response): 61 s on 16 vCPUs (AMD EPYC).", "Our DFT code, r²SCAN DFPT Γ-point phonons with their ground state (10 atoms, 400 k-points): 73 s on 16 vCPUs (AMD EPYC).", "pydefect, finite-size charge corrections, 21 runs: 2 to 3 s each on 4 vCPUs, summing to 45 s.", "Its runs, timed or not, include those on the perfect crystal, and any on an element, but not those behind its hull of competing phases."]}}